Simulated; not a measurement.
{"formula": "RbLiY2O4", "space_group": "Cmcm", "property": "spin–orbit splittings at the band edges", "method": {"name": "r²SCAN with spin–orbit coupling", "program": "dft", "known_error": "In our tests on 11 semiconductors with no atom heavier than tellurium, r²SCAN's split-off energies were typically 5% under the measured ones (in Carrier and Wei, arXiv:cond-mat/0403409), while its gaps are usually too narrow, and its spin splittings have had only one test against measurement (Sakano et al., arXiv:1205.3005)."}, "notes": ["The bands, and so the gap, were made self-consistent with spin–orbit coupling, with no atom moved.", "The crystal has an inversion, which with time reversal keeps every level twofold, so no band's spins are split.", "Coordinates of k are in the reciprocal axes of the conventional cell.", "The remaining notes are on the crystal's structure and ground state.", "The gap in r²SCAN is typically 20 to 30% too narrow, by our tests."], "structure": {"cell": {"a": 3.454, "b": 11.624, "c": 11.605}, "sites": [["Rb", "4c", 0, 0.0996, 0.25], ["Li", "4c", 0, 0.8186, 0.25], ["Y", "8f", 0, 0.3653, 0.0586], ["O", "4a", 0, 0, 0], ["O", "4c", 0, 0.3986, 0.25], ["O", "8f", 0, 0.2506, 0.5999]], "relaxed_in": "r²SCAN", "starting_structure": "a calculated one from the Alexandria database"}, "values": {"r²SCAN_gap_without_the_coupling_eV": 4.15, "r²SCAN_gap_with_the_coupling_eV": 4.15, "valence_top_at": "near k = (0, 1, 0.33)", "conduction_bottom_at": "zone-boundary point k = (0, 1, 0)", "valence_spin_splitting_meV": 0, "valence_spin_splitting_coefficient_α_eV_Å": 0, "conduction_spin_splitting_meV": 0, "conduction_spin_splitting_coefficient_α_eV_Å": 0}, "ground_state": {"method": "r²SCAN", "program": "dft", "energy_above_hull_meV_per_atom": 0, "magnetic_order": "none"}, "notes_on_the_results": {"notes": ["Without the coupling, neither edge is a threefold level that lies clear of the other bands, so no split-off energy is given."]}, "run_times": {"this_property": ["r²SCAN+SOC single point with band energies (16 atoms, 48 k-points, with a search for the band edges over many further k-points): 15 s on 16 vCPUs (Intel Xeon)."]}}